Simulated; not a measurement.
{"formula": "NbPtCu4", "space_group": "F-43m", "property": "relaxed structure and formation energy", "method": {"name": "r²SCAN", "program": "dft", "known_error": "On alloys and other crystals with few anions or none in our tests, it missed measured formation enthalpies by 0.05 eV per atom and volumes by 1.5% on average. Its competing phases and elements may have used any of our builds. Put on one zero, their energies agreed within 0.13 meV per atom in nine of ten, but about one magnetic run in fifty ended in another state."}, "notes": ["A learned potential took the relaxation's first steps, and DFT finished it. No distortion of lower symmetry was looked for, except any that an order of spins or orbitals brings, so the crystal may be unstable against one.", "The values with spin–orbit coupling rest on a further run, with no atom moved. All the others leave it out.", "The hull is built from a list of measured and predicted phases of these elements, in the same method. Most of those were relaxed by a learned potential and then loosely by DFT, which in a few left the potential's cell as it was.", "In our tests the cohesive energies of 22 transition metals missed by 0.4 eV per atom on average, and a compound carries its elements' errors in proportion.", "The states at the Fermi level are averaged over about 0.1 eV.", "The formation energy is relative to bcc Nb, fcc Pt and fcc Cu.", "Our list of phases has no other structure of this formula, so none was compared."], "structure": {"cell": {"a": 6.756}, "sites": [["Nb", "4a", 0, 0, 0], ["Pt", "4c", 0.25, 0.25, 0.25], ["Cu", "16e", 0.6248, 0.6248, 0.6248]], "relaxed_in": "r²SCAN", "before_relaxation": {"source": "a calculated one from the Alexandria database", "space_group": "F-43m", "cell": {"a": 6.83}, "sites": [["Nb", "4a", 0, 0, 0], ["Pt", "4c", 0.25, 0.25, 0.25], ["Cu", "16e", 0.6248, 0.6248, 0.6248]]}}, "values": {"formation_energy_eV_per_atom": -0.191, "energy_above_hull_meV_per_atom": 45, "cohesive_energy_eV_per_atom": 4.81, "band_gap_eV": 0.0, "states_at_fermi_level_per_eV_per_atom": 0.65, "unenhanced_sommerfeld_coefficient_mJ_per_K2_per_mol_of_atoms": 1.54, "density_g_per_cm3": 11.68, "volume_Å3_per_atom": 12.85, "magnetic_order": "none", "formation_energy_with_spin_orbit_eV_per_atom": -0.188, "band_gap_with_spin_orbit_eV": 0.0, "states_at_fermi_level_with_spin_orbit_per_eV_per_atom": 0.64, "dimensions_of_bonding": 3, "is_polar": false, "nearest_neighbours_Å": {"Cu–Cu": 2.38, "Nb–Cu": 2.8, "Pt–Cu": 2.8}, "neighbours": {"Nb": "12 Cu at 2.80 Å and 4 Pt at 2.93 Å", "Pt": "12 Cu at 2.80 Å and 4 Nb at 2.93 Å", "Cu": "6 Cu (3 at 2.38 and 3 at 2.39 Å), 3 Pt at 2.80 Å and 3 Nb at 2.80 Å [icosahedron]"}, "lowest_mixture_of_other_formulas": [{"formula": "Cu", "share_of_atoms": 0.667}, {"formula": "NbPt", "space_group": "P4/mmm", "share_of_atoms": 0.333, "formation_energy_eV_per_atom": -0.71, "structure_is_by_analogy": true}], "energy_above_that_mixture_meV_per_atom": 45}, "notes_on_the_results": {"notes": ["No lower state came from starting with parallel or opposed spins."]}, "run_times": {"relaxation_and_ground_state": ["The learned potential PET-MAD, first guess at the structure, which DFT may not use (6 atoms): 13 s on 4 vCPUs (AMD EPYC).", "r²SCAN single point, 9 runs: from 6 s (6 atoms, 432 k-points, light settings) to 30 s (12 atoms, 256 k-points, spin-polarised, light settings) on 4 vCPUs (AMD EPYC), summing to 1.8 min.", "r²SCAN relaxation (6 atoms, 8×8×8 k-mesh, 4 steps): 10 s on 4 vCPUs (AMD EPYC).", "r²SCAN single point with band energies (6 atoms, 8×8×8 k-mesh, bands at 108 k-points): 14 s on 4 vCPUs (AMD EPYC).", "r²SCAN single point with density of states (6 atoms, 6×6×6 k-mesh, 12×12×12 k-mesh for the density of states): 10 s on 4 vCPUs (AMD EPYC).", "r²SCAN+SOC single point with density of states (6 atoms, 6×6×6 k-mesh, 12×12×12 k-mesh for the density of states): 11 s on 16 vCPUs (AMD EPYC).", "Together these used 13 vCPU-minutes."]}}